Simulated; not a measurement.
{"formula": "SrMo6Se4S4", "space_group": "P1", "property": "surface energy and work function", "of": {"face": "(1 0 0)", "terminations": ["Se, with Mo at 0.73 Å beneath it as cut", "Sr, with S at 0.76 Å beneath it as cut"]}, "method": {"name": "r²SCAN on a slab", "program": "dft", "known_error": "In our r²SCAN tests, work functions were 0.2 eV too low on average and up to 0.7 (37 faces of 16 crystals), and five elements' mean surface energies within 21% of measurement; compounds' are untested."}, "notes": ["The surface stress is rough: in our test on one face of a metal, it went from 0.8 to 1.9 N/m with the mesh and the thickness.", "The cut breaks 6.6 Sr–Se (3.22 to 3.44 Å), 2.2 Mo–S (2.65 Å), 2.2 Mo–Se (2.69 Å) and 2.2 Sr–S (2.95 Å) bonds per nm², for the two new faces together.", "The slab's two sides differ, so its energy and stress are their means, and any pair of numbers is in the order of the terminations.", "The slab is bare and stoichiometric. A learned potential (PET-OMat) chose its cut and starting positions, from which r²SCAN relaxed it, with its middle held. A reconstruction may have been missed, and no other thickness was tried."], "caution": "The crystal's structure or ground state is in some doubt; see the notes after the results.", "structure": {"cell": {"a": 6.798, "b": 6.747, "c": 6.751, "alpha": 91.43, "beta": 89.99, "gamma": 91.03}, "sites": [["Sr", "1a", 0, 0, 0], ["Mo", "1a", 0.2516, 0.4013, 0.4433], ["Mo", "1a", 0.4427, 0.546, 0.7541], ["Mo", "1a", 0.4653, 0.7489, 0.4205], ["Mo", "1a", 0.5783, 0.2229, 0.5799], ["Mo", "1a", 0.599, 0.4277, 0.2478], ["Mo", "1a", 0.7824, 0.5723, 0.5609], ["Se", "1a", 0.1436, 0.733, 0.6195], ["Se", "1a", 0.2715, 0.5961, 0.1217], ["Se", "1a", 0.3931, 0.1007, 0.252], ["Se", "1a", 0.7672, 0.3757, 0.8806], ["S", "1a", 0.2687, 0.2238, 0.7422], ["S", "1a", 0.639, 0.8632, 0.7285], ["S", "1a", 0.7754, 0.7454, 0.2582], ["S", "1a", 0.888, 0.2612, 0.3891]], "relaxed_in": "r²SCAN", "starting_structure": "a guess, made by putting other elements into another crystal's structure, and relaxing or resizing it with learned potentials", "slab": {"atoms": 30, "thickness_A": 13.6, "surface_cell": {"a": 6.75, "b": 6.75, "gamma": 91.4}}}, "values": {"mean_surface_energy_J_per_m2": 0.58, "work_function_eV": [5.35, 2.69], "mean_tensile_surface_stress_averaged_over_directions_N_per_m": -0.8, "outer_atoms_move_out_from_slab_middle_A": [{"Se": 0.03}, {"Sr": -0.67}]}, "ground_state": {"method": "r²SCAN", "program": "dft", "energy_above_hull_meV_per_atom": 0, "magnetic_order": "none"}, "notes_on_the_results": {"notes": ["Another cut of this face gives 0.54 J/m², as the mean of its two sides.", "The remaining notes are on the crystal's structure and ground state.", "The ground state's bands, in r²SCAN, touch or overlap only slightly, and that functional can close a real gap."]}, "run_times": {"this_property": ["The learned potential PET-OMat, first guess at the structure, which DFT may not use (15 atoms): 9 s on 4 vCPUs (AMD EPYC).", "The learned potential PET-OMat, screening and relaxations of candidate slabs, 3 runs (at most 112 atoms): from 67 s (1 face) to 4.8 min (14 faces) on 16 vCPUs (AMD EPYC), summing to 7.2 min.", "r²SCAN relaxation in a fixed cell, 5 runs (cell with vacuum): from 2.1 min (30 atoms, 36 k-points, 8 steps) to 4.9 min (60 atoms, 18 k-points, 9 steps) on 16 vCPUs (Intel Xeon), summing to 17 min.", "r²SCAN single point, 10 runs: from 45 s (15 atoms, 672 k-points) to 6.5 min (60 atoms, 40 k-points, cell with vacuum) on 16 vCPUs, summing to 23 min.", "Together these used 13 vCPU-hours.", "These runs were for 5 cuts of its faces together."]}}